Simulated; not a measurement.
{"formula": "Ru3GaAl2", "space_group": "Cmmm", "property": "optical response and colour of a metal", "method": {"name": "r²SCAN", "program": "dft", "known_error": "In our tests on 21 metals, its reflectance near 633 nm missed the measured one by 4 percentage points in the median, but by 19 to 28 in copper, TiN and AuAl₂, and in an earlier test by 38 in VN."}, "notes": ["The spectrum is that of independent particles, without local fields or spin–orbit coupling. The free electrons' damping isn't calculated, but taken as 0.1 eV. The transitions between bands are smeared by 0.1 eV, and their lifetimes, which would smooth peaks and dips, are left out.", "A reflectance is a flat surface's at normal incidence, and the colour is that of its mirror reflection in daylight. They and ε are means over polarisations. The film is free-standing and has that mean ε, and the sunlight is AM1.5G. The sphere is far smaller than the wavelength, and a value for a range is a mean over photon energy. The dip is the lowest clear local minimum from 390 to 750 nm, and its place is only rough.", "The lowest plasmon is taken as the first energy at which ε₁ rises through zero with an ε₂ under 2, or under 5 if that zero is sharp. The strongest peak of energy loss can lie far higher."], "values": {"unscreened_plasma_energy_of_free_electrons_eV": 7.15, "least_unscreened_plasma_energy_over_polarisations_eV": 6.93, "polarisation_of_plasmon_and_onset": "none, as they are those of the mean ε", "lowest_plasmon_eV": 2.12, "interband_onset_eV": null, "width_of_clear_window_above_plasmon_eV": 0.0, "reflectance_percent": {"450 nm": 38, "550 nm": 23, "633 nm": 56, "650 nm": 65}, "permittivity_at_633_nm": {"ε1": -3.3, "ε2": 3.2}, "dip_in_reflectance": {"wavelength_nm": 560, "reflectance_percent": 23}, "interband_ε2": {"0.5 eV": 35, "0.75 eV": 11, "1 eV": 5.7, "1.25 eV": 3.1, "1.5 eV": 1.8, "2 eV": 2.6, "3 eV": 12, "5 eV": 5.6}, "plasmonic_quality_−ε1/ε2_at_633_nm": 1.0, "colour_CIELAB": {"L*": 61, "a*": 25, "b*": -10, "C*": 27}, "sunlight_absorbed_by_an_opaque_piece_percent": 32, "daylight_through_a_10_nm_film_percent": 62, "width_of_hyperbolic_range_eV": 0.0, "absorption_of_a_small_sphere_in_water_um2_per_um3": {"400 to 700 nm": 26, "700 to 1350 nm": 3.0}, "mean_interband_ε2_from_800_to_2500_nm": 8.5}, "structure": {"cell": {"a": 4.221, "b": 12.676, "c": 2.989}, "sites": [["Ru", "2a", 0, 0, 0], ["Ru", "4i", 0, 0.3343, 0], ["Ga", "2c", 0.5, 0, 0.5], ["Al", "4j", 0, 0.1686, 0.5]], "relaxed_in": "r²SCAN", "starting_structure": "a calculated one from the Alexandria database"}, "ground_state": {"method": "r²SCAN", "program": "dft", "energy_above_hull_meV_per_atom": 0, "magnetic_order": "none"}, "notes_on_the_results": {"notes": ["The free electrons' plasma energy is 7.15 eV (7.3 along a, 6.9 along b and 7.2 along c). With the transitions between bands, the lowest plasmon lies at 2.12 eV, where the mean ε₁ rises through zero and ε₂, with the free electrons' part, is 3.8. With such a loss a zero counts only if its width is under a fifth of its energy, and this one's width is 0.41 eV. By axis, the lowest plasmons are: 2.13 eV along a, 2.12 eV along b and 2.11 eV along c.", "Up to 8 eV, the mean ε₂ of the transitions between bands has local peaks of 13 at 4.1 eV and 10 at 7.0 eV. It is already over 1 at 0.3 eV, the lowest energy that is looked at, so no onset is given. It is over 1 at the plasmon, so no clear window, in which it would stay under 1, opens there.", "At 633 nm, depending on the polarisation, it reflects 56% along a, 58% along b and 53% along c, a contrast of 5 points.", "Between 0.5 and 5 eV, a small sphere of it in water absorbs with its most prominent peak at 1.95 eV, where its cross-section for each volume is 66 μm² per μm³ and ε is −3.7 + 3.0i for the polarisation that absorbs most. By 5 eV that cross-section has risen further, to 85. The sphere's plasmon needs ε₁ near −3.5 and a small ε₂."]}, "run_times": {"this_property": ["r²SCAN single point with independent-particle optics (6 atoms, 720 k-points, 41 empty bands, k·p interpolation between the k-points): 31 min on 4 vCPUs (AMD EPYC)."]}}